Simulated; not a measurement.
{"formula": "Rb2NaZrOF5", "space_group": "I4mm", "property": "electric field gradients and quadrupole couplings", "method": {"name": "r²SCAN", "program": "dft", "known_error": "In our tests on 74 crystals, 83 quadrupole couplings of various elements lay typically 10% from the measured ones, and within 25% four times in five, though small ones can be far off."}, "notes": ["The gradients are for atoms at rest. Vzz is the tensor's principal value of largest size. A coupling is the size of eQVzz/h, for the isotope's tabulated quadrupole moment Q (Stone, IAEA, INDC(NDS)-0833, 2021). A site's number counts its element's sites in the structure's order.", "The remaining notes are on the crystal's structure and ground state.", "The gap of a halide in r²SCAN is typically 25 to 35% too narrow, by our tests."], "caution": "Some of these results are doubtful; see the notes after them.", "values": {"sites": {"Rb": {"Vzz_1e21_V_per_m2": -2.86, "asymmetry": 0.88, "isotope": "87Rb", "quadrupole_coupling_size_MHz": 9.23, "highest_NQR_line_MHz": 5.17}, "Na": {"Vzz_1e21_V_per_m2": -0.53, "asymmetry": 0.0, "Vzz_axis": "along c (along its bonds to F and O)", "isotope": "23Na", "quadrupole_coupling_size_MHz": 1.34, "highest_NQR_line_MHz": 0.669}, "Zr": {"Vzz_1e21_V_per_m2": -10.1, "asymmetry": 0.0, "isotope": "91Zr", "quadrupole_coupling_size_MHz": 42.9, "highest_NQR_line_MHz": 12.9}, "O": {"Vzz_1e21_V_per_m2": -4.44, "asymmetry": 0.0, "isotope": "17O", "quadrupole_coupling_size_MHz": 2.75, "highest_NQR_line_MHz": 0.825}, "F1": {"Vzz_1e21_V_per_m2": 1.73, "asymmetry": 0.0}, "F2": {"Vzz_1e21_V_per_m2": 2.49, "asymmetry": 0.94}}}, "structure": {"cell": {"a": 6.135, "c": 8.763}, "sites": [["Rb", "4b", 0, 0.5, 0], ["Na", "2a", 0, 0, 0.2393], ["Zr", "2a", 0, 0, 0.7622], ["O", "2a", 0, 0, 0.9738], ["F", "2a", 0, 0, 0.5087], ["F", "8c", 0.2372, 0.2372, 0.7382]], "relaxed_in": "r²SCAN", "starting_structure": "a calculated one from the Alexandria database"}, "ground_state": {"method": "r²SCAN", "program": "dft", "energy_above_hull_meV_per_atom": 11, "magnetic_order": "none"}, "notes_on_the_results": {"notes": ["Where the asymmetry is near 1, Vzz's sign and axis say little."]}, "run_times": {"this_property": ["r²SCAN single point with electric field gradients (10 atoms, 6×6×6 k-mesh): 17 s on 4 vCPUs (Intel Xeon)."]}}